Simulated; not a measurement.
{"formula": "ZnAlON", "space_group": "Pmc2_1", "property": "Seebeck coefficient against doping and temperature", "of": {"carriers": "holes"}, "method": {"name": "Boltzmann equation at a constant relaxation time, on HSE06's bands with spin–orbit coupling, as our own script fitted them to its levels and r²SCAN's", "program": "The DFT code and BoltzTraP2 26.3.1", "known_error": "In our only tests with gaps over 1 eV in r²SCAN, on three oxides and TiCoSb, whose gaps reach 2.2 eV, it fell short of all 14 measured coefficients, typically by a third."}, "notes": ["BoltzTraP2 interpolated the bands from 446 k-points that symmetry leaves distinct, and misses further points near the edges by about 1 meV.", "Each mass is that of one parabolic band with as many holes and the same conductivity or Seebeck coefficient.", "While one sign of carrier conducts, the coefficient depends on how the relaxation time changes with energy, and not on its length. The second set of values has scattering in proportion to the density of states, which in doped crystals missed measurements by more, nearly always falling short, and sometimes had the wrong sign.", "Doping only moves the Fermi level in the static crystal's bands, which is crude at 10²¹ per cm³. Phonon drag and polarons are left out, and whether the crystal can be so doped or so heated isn't calculated.", "The remaining notes are on the crystal's structure and ground state.", "The gap of an oxide of Zn, Cd, In or tetravalent Sn in r²SCAN is often half the real one."], "caution": "Some of these results are doubtful; see the notes after them.", "values": {"net_doping_per_cm3": [1e+18, 1e+19, 1e+20, 1e+21], "seebeck_coefficient_microvolt_per_K": {"300 K": [619, 421, 226, 61], "600 K": [693, 494, 297, 115], "900 K": [739, 541, 344, 157]}, "seebeck_coefficient_with_scattering_by_density_of_states_microvolt_per_K": {"300 K": [583, 386, 200, 50], "600 K": [666, 468, 272, 86], "900 K": [706, 508, 310, 120]}, "seebeck_coefficient_by_axis_microvolt_per_K": {"a": {"300 K": [620, 422, 227, 62], "600 K": [695, 496, 299, 118], "900 K": [742, 544, 347, 160]}, "b": {"300 K": [563, 365, 170, 59], "600 K": [670, 472, 281, 173], "900 K": [768, 570, 377, 218]}, "c": {"300 K": [615, 417, 221, 48], "600 K": [675, 477, 278, 83], "900 K": [704, 506, 307, 107]}}, "conductivity_over_relaxation_time_1e18_per_ohm_m_s": {"300 K": [0.029, 0.29, 2.9, 28], "600 K": [0.028, 0.28, 2.8, 27], "900 K": [0.027, 0.27, 2.7, 26]}, "conductivity_over_relaxation_time_by_axis_1e18_per_ohm_m_s": {"a": {"300 K": [0.077, 0.77, 7.7, 75], "600 K": [0.076, 0.76, 7.5, 74], "900 K": [0.074, 0.74, 7.4, 73]}, "b": {"300 K": [0.00078, 0.0077, 0.067, 0.31], "600 K": [0.00052, 0.0052, 0.049, 0.42], "900 K": [0.00052, 0.0051, 0.051, 0.55]}, "c": {"300 K": [0.0093, 0.093, 0.92, 7.8], "600 K": [0.0084, 0.084, 0.83, 6.9], "900 K": [0.0072, 0.072, 0.71, 5.9]}}, "fermi_level_below_the_valence_band_top_eV": {"300 K": [-0.12, -0.06, 0.0, 0.14], "600 K": [-0.3, -0.18, -0.05, 0.13], "900 K": [-0.49, -0.31, -0.12, 0.1]}, "conductivity_mass_in_electron_masses": {"300 K": [0.97, 0.97, 0.98, 1.0], "600 K": [1.0, 1.0, 1.0, 1.0], "900 K": [1.0, 1.0, 1.0, 1.1]}, "seebeck_mass_in_electron_masses": {"300 K": [2.6, 2.6, 2.6, 2.1], "600 K": [2.3, 2.3, 2.3, 2.1], "900 K": [2.2, 2.2, 2.2, 2.2]}, "highest_power_factor_over_relaxation_time_1e10_W_per_m_K2_s": {"300 K": 17, "600 K": 38, "900 K": 65}, "doping_at_that_power_factor_per_cm3": {"300 K": 2e+20, "600 K": 6e+20, "900 K": 1e+21}, "seebeck_coefficient_at_that_power_factor_microvolt_per_K": {"300 K": 159, "600 K": 156, "900 K": 157}, "gap_of_these_bands_eV": 2.51}, "structure": {"cell": {"a": 3.161, "b": 5.446, "c": 5.157}, "sites": [["Zn", "2a", 0, 0.1806, 0], ["Al", "2b", 0.5, 0.3437, 0.4848], ["O", "2a", 0, 0.1888, 0.5871], ["N", "2b", 0.5, 0.347, 0.1282]], "relaxed_in": "r²SCAN", "starting_structure": "a calculated one from the Open Quantum Materials Database"}, "ground_state": {"method": "r²SCAN", "program": "dft", "energy_above_hull_meV_per_atom": 59, "magnetic_order": "none"}, "notes_on_the_results": {"notes": ["The bands are r²SCAN's, corrected by a fit to HSE06's own levels at 64 k-points. Near the edges the fit misses a point that is left out of it by about 1 meV, on average.", "The bands have a gap of 2.51 eV, against a gap of 1.59 eV in r²SCAN with spin–orbit coupling.", "Within 0.3 eV of their top, the valence bands have maxima at Γ (one valley) and at the zone-boundary point k = (0, 0, 0.5) (one valley, in one spin–orbit branch, 0.26 eV lower). Here k is in the reciprocal axes of the conventional cell. Valleys with a barrier of under 15 meV between them count as one. Where the coupling parts the spins, a valley that is named for a point may lie beside it.", "The values without an axis are for grains of all orientations side by side. It can conduct under 5% as well along b as it does at best, so the coefficient there is of little use.", "The highest power factor is sought among the dopings of 10¹⁷ to 10²¹ per cm³ that give the coefficient the carriers' own sign, and leave the Fermi level within 0.5 eV of the gap. At 900 K it is still rising at one of those limits.", "The remaining notes are on the crystal's structure and ground state.", "The crystal lies 59 meV per atom above another structure of this formula, one from OQMD in space group Pmc2_1 too but with its atoms arranged differently."]}, "run_times": {"this_property": ["r²SCAN+SOC single point with band energies, 3 runs (8 atoms, 90 k-points): from 6 s (bands at 81 k-points) to 24 s (bands at 255 k-points) on 16 vCPUs, summing to 49 s.", "r²SCAN+SOC single point with band energies (8 atoms, 90 k-points, bands at 16 k-points): 18 s on 4 vCPUs (Intel Xeon).", "Gaussian-process model of a hybrid's correction to the bands, 3 runs: 1 to 2 s each on 4 vCPUs (AMD EPYC), summing to 5 s.", "HSE06+SOC single point with band energies, 2 runs (8 atoms, 54 k-points, light settings): 30 s (bands at 20 k-points) and 70 s (bands at 28 k-points) on 16 vCPUs.", "BoltzTraP2, band interpolation and Boltzmann transport (8 atoms, 6 bands, 446 irreducible k-points): 8 s on 4 vCPUs (AMD EPYC).", "BoltzTraP2, band interpolation and search for valleys (8 atoms, 6 bands, 446 irreducible k-points): 7 s on 4 vCPUs (AMD EPYC).", "Together these used 42 vCPU-minutes."]}}